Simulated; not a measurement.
{"formula": "LuCuO2", "space_group": "R-3m", "property": "elastic stiffness", "method": {"name": "r²SCAN, from the stresses under strains of about 1% with the atoms relaxed, at 0 K", "program": "dft", "known_error": "In our tests of r²SCAN on semiconductors and insulators without moments, the bulk modulus was typically 6% from the measured one (167 crystals), and the shear modulus 4%, mostly too high (57)."}, "notes": ["The constants are the independent ones, in Voigt's notation, with x along a and y in the plane of a and b.", "The first three moduli are a polycrystal's, as Hill's means of Reuss's and Voigt's bounds, and they give the sound speeds and the Debye temperature. The hydrostatic bulk modulus is a single crystal's, in the limit of zero pressure. The minimum conductivity is Cahill's estimate of what vibrations alone would carry in the same solid fully disordered, at high temperature, and isn't the crystal's.", "An elastically stable crystal can still have unstable vibrations.", "The remaining notes are on the crystal's structure and ground state.", "r²SCAN binds monovalent Cu in oxides too weakly against divalent Cu and the metal, by about 0.1 eV for each Cu atom in our test against measurement. So it makes Cu₂O unstable against CuO and Cu, though the real one is stable.", "r²SCAN puts Cu's and Ag's filled d levels too high, so such a compound's gap is typically 0.8 to 1.5 eV too narrow, and can close."], "caution": "Some of these results are doubtful; see the notes after them.", "structure": {"cell": {"a": 3.427, "c": 17.074}, "sites": [["Lu", "3a", 0, 0, 0], ["Cu", "3b", 0, 0, 0.5], ["O", "6c", 0, 0, 0.3937]], "relaxed_in": "r²SCAN", "starting_structure": "a calculated one, made by putting other elements into a structure from the Materials Project or the Crystallography Open Database and relaxing it with the learned potential PET-OMat"}, "values": {"bulk_modulus_GPa": 136, "shear_modulus_GPa": 40.1, "young_modulus_GPa": 110, "poisson_ratio": 0.37, "elastically_stable": true, "elastic_constants_GPa": {"C11": 203, "C12": 68.7, "C13": 101, "C33": 324, "C44": 16.1, "C14": -2.0}, "density_g_per_cm3": 7.76, "hydrostatic_bulk_modulus_GPa": 131, "bulk_modulus_bounds_GPa": [131, 141], "shear_modulus_bounds_GPa": [29.8, 50.4], "universal_anisotropy_index": 3.5, "bulk_over_shear_modulus": 3.4, "young_moduli_along_x_y_z_GPa": [163, 163, 248], "linear_compressibilities_along_x_y_z_per_TPa": [3.3, 3.3, 1.02], "longitudinal_sound_speed_km_per_s": 4.94, "transverse_sound_speed_km_per_s": 2.27, "mean_sound_speed_km_per_s": 2.56, "debye_temperature_K": 313, "minimum_lattice_thermal_conductivity_W_per_m_K": 0.89}, "ground_state": {"method": "r²SCAN", "program": "dft", "energy_above_hull_meV_per_atom": 31, "magnetic_order": "none"}, "notes_on_the_results": {"notes": ["The crystal is so anisotropic that its polycrystal's shear modulus, and what follows from that, is only a rough guide."]}, "run_times": {"this_property": ["r²SCAN relaxation in a fixed cell for the elastic constants, 5 runs (4 atoms, 338 k-points): from 7 s (1 step) to 15 s (3 steps) on 4 vCPUs (AMD EPYC), summing to 64 s."]}}